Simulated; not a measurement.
{"formula": "Y4ZnPSe2", "space_group": "P2/m", "property": "Bader charges", "method": {"name": "r²SCAN, with Bader's analysis of the density", "program": "our DFT code", "known_error": "In our tests on over 100 crystals, our DFT code's and VASP's mean charges of an element differed by 0.01 e in the median, and by about 0.3 e at most, in perchlorates, where our DFT code's match a calculation with all the electrons."}, "notes": ["Sites are numbered by element in the order of the structure's list, and are given only where an element's atoms differ by 0.05 e or more.", "A Bader charge is not an oxidation state: in a salt it's usually smaller, and in an alloy it also counts how the atoms share the space.", "Our own script averages the atoms' charges, and gives any maximum of the density on a bond between two like atoms of a non-metal or metalloid to those atoms.", "Electrons between the atoms, as in an electride, count as an atom's unless the density has a maximum there."], "structure": {"cell": {"a": 7.063, "b": 4.01, "c": 7.157, "beta": 108.75}, "sites": [["Y", "2m", 0.2593, 0, 0.766], ["Y", "2n", 0.2519, 0.5, 0.243], ["Zn", "1a", 0, 0, 0], ["P", "1e", 0.5, 0.5, 0], ["Se", "1f", 0, 0.5, 0.5], ["Se", "1g", 0.5, 0, 0.5]], "relaxed_in": "r²SCAN", "starting_structure": "a calculated one from the Alexandria database"}, "values": {"mean_charges_e": {"Y": 1.72, "Zn": -1.78, "P": -2.03, "Se": -1.52}, "charges_of_unlike_sites_e": {"Y1": 1.76, "Y2": 1.67}, "mean_basin_volumes_Å3": {"Y": 16.2, "Zn": 31.5, "P": 31.4, "Se": 32.0}}, "ground_state": {"method": "r²SCAN", "program": "our DFT code", "energy_above_hull_meV_per_atom": 69, "magnetic_order": "none"}, "run_times": {"this_property": ["Our DFT code, r²SCAN single point with Bader charges (8 atoms, 432 k-points): 12 s on 16 vCPUs (AMD EPYC)."]}}